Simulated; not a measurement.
{"formula": "RbKPdSe2", "space_group": "Imm2", "property": "refractive index and optical absorption", "method": {"name": "r²SCAN+rVV10 by independent particles, moved to HSE06's gap, without excitons, local fields, phonons or spin–orbit coupling", "program": "dft", "known_error": "In our tests on 54 crystals with direct gaps over 1.2 eV, it missed the refractive index measured below the gap by 3% on average, while Abbe numbers were about a quarter too high, and absorption near the edge was often only half the measured."}, "notes": ["The onsets share the error of HSE06's gap. In our tests on nine compounds of Pd, Pt or Ir without moments, none an oxide, fluoride or chloride, HSE06 missed the measured gap by 0.3 eV on average, either way.", "Coordinates of k are in the reciprocal axes of the conventional cell."], "caution": "The crystal's structure or ground state is in some doubt; see the notes after the results.", "structure": {"cell": {"a": 3.771, "b": 7.494, "c": 9.815}, "sites": [["Rb", "2a", 0, 0, 0], ["K", "2a", 0, 0, 0.3913], ["Pd", "2b", 0, 0.5, 0.1937], ["Se", "4d", 0, 0.2181, 0.6938]], "relaxed_in": "r²SCAN+rVV10", "starting_structure": "a calculated one from the Open Quantum Materials Database"}, "values": {"refractive_index_at_long_wavelengths": 2.4, "electronic_permittivity": 5.76, "refractive_index_at_589_nm": 2.72, "refractive_index_at_589_nm_by_polarisation": {"along a": 3.24, "along b": 2.71, "along c": 2.07}, "birefringence_at_long_wavelengths": 0.754, "birefringence_at_589_nm": 1.17, "abbe_number": null, "onset_of_direct_absorption_at_1_per_μm_eV": 2.45, "onset_above_band_gap_eV": 0.72, "onset_of_direct_absorption_at_10_per_μm_eV": 2.75, "direct_absorption_at_589_nm_per_μm": 0, "efficiency_of_an_ideal_solar_cell_0.5_μm_thick_by_direct_absorption_percent": 8.4}, "ground_state": {"method": "r²SCAN+rVV10", "program": "dft", "energy_above_hull_meV_per_atom": 6, "magnetic_order": "none"}, "notes_on_the_results": {"notes": ["Every transition is moved up by 0.82 eV, which makes the least direct gap 2.42 eV, as in HSE06. The band gap in HSE06 is 1.74 eV, and without phonons nothing is absorbed between the two.", "The transition across r²SCAN+rVV10's least direct gap, at a point near k = (0.24, 0.5, 0.01), is weak: its Kane energy 2|p|²/m is 0.01 eV, as a mean over polarisations (0.01 along a, 0.02 along b and 0.01 along c). The first transition at that point whose mean Kane energy is 1 eV or more lies 0.84 eV higher.", "The polarisations' onsets lie close together: their spread, from where one reaches 1 per μm to where all do, is 0.04 eV.", "Up to 9 eV, the mean ε₂, smoothed by 0.1 eV, has peaks of 9.0 at 3.3 eV, 5.0 at 4.1 eV and 5.7 at 6.1 eV.", "The mean index rises by 0.4485 from 656 to 486 nm, for an Abbe number of 3.8, which doesn't count, since the crystal absorbs at or near those wavelengths.", "Sunlight (AM1.5G) offers 21.5 mA/cm² above the band gap of 1.74 eV, of which a film 500 nm thick on a mirror, with no reflection at its front, absorbs 6.5 by direct transitions. With only the radiative loss of a perfect absorber with that gap, a film's efficiency would be 8.4%. With so indirect a gap a real film also absorbs with a phonon's help, as silicon does, and could be far more efficient.", "The remaining notes are on the crystal's structure and ground state.", "At its size, the gap in r²SCAN+rVV10 is typically 20 to 40% too narrow, by our tests, and can be under half the real one."]}, "run_times": {"this_property": ["HSE06 single point with band energies (5 atoms, 135 k-points, bands at 8 k-points): 21 s on 16 vCPUs (AMD EPYC).", "r²SCAN+rVV10 single point with independent-particle optics (5 atoms, 135 k-points, 65 bands, k·p interpolation between the k-points): 39 s on 4 vCPUs (Intel Xeon).", "r²SCAN+rVV10 single point with independent-particle optics (5 atoms, 135 k-points, 1 k-point for the optics, 15 empty bands): 19 s on 4 vCPUs (AMD EPYC).", "Together these used 9.5 vCPU-minutes."]}}